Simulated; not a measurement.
{"reaction": "WO2Cl2 + H2O → WO2Cl(OH) + HCl", "what": "Exchange of Cl in dichlorodioxotungsten with H2O, in the gas", "ligands": {"OH": "hydroxo"}, "about": "Each species is calculated as one uncharged molecule in vacuum, in its lowest form found, whatever its form in a real solid, liquid or vapour. Molecules are chosen to fill series, and some have never been made.", "series": ["Exchange of Cl in MO2Cl2 with H2O, in the gas", "Exchange of Cl in WO2Cl2 with a co-reactant, in the gas"], "method": {"program": "The DFT code, in Gaussian basis sets, with all electrons and scalar relativity (X2C).", "structures": "Shapes, conformers and spins were searched with the learned potential OrbMol-v2. The lowest few of each spin were then relaxed in PBE0-D3(BJ), which also gave the harmonic vibrations. That used x2c-TZVPPall on C and H, and the energies' basis on other atoms.", "energies": "Single points on those structures, each with a search for lower electronic states, in x2c-TZVPPall (quadruple zeta from K on) with added diffuse functions, and with no counterpoise correction. Open shells are unrestricted, and so is a singlet where that lowers it. Each species has the spin that is lowest in ωB97M-V, which is the main method. ωB97M(2) is a double hybrid.", "CCSD(T)": "On restricted Hartree–Fock orbitals, in x2c-TZVPPall, plus MP2's change on going to x2c-QZVPPall with added diffuse functions. Hf to Hg instead have cc-pwCVTZ-PP and cc-pwCVQZ-PP, with core potentials. The valence is correlated, with any shells just under it, and the rest is frozen. It isn't extrapolated to a complete basis.", "thermal_terms": "An ideal gas at 1 bar, of rigid rotors with PBE0-D3(BJ)'s unscaled harmonic vibrations. The entropy of modes under about 100 cm⁻¹ is damped by Grimme's formula. Only one conformer counts, so entropies and free energies of floppy molecules are rough. All the methods share these terms, and the spin–orbit shift.", "charges_and_bond_orders": "Intrinsic charges and spin populations come from the DFT code's own form of intrinsic atomic orbitals, and bond orders are Wiberg–Mayer indices in similar orbitals.", "spin_orbit_coupling": "Its shift is that of self-consistent two-component PBE0, in a triple-zeta basis with spin–orbit core potentials on heavy atoms. A light degenerate radical has its first-order lowering instead, and a free F, Cl or Br atom has its hydride's shift plus that lowering (an atom's from the DFT code's built-in PBE atom)."}, "check_against_measurements": "This reaction counts as unchecked, as the check had too few cases like it. On 30 measured exchange enthalpies (nearly all the mean, per ligand, of replacing all of a centre's halides, methyls or hydrides with HF or water), ωB97M-V is off by a mean of 5 kJ/mol (11%), and passes the marks that were set beforehand.", "check_of_the_search": "Of 139 random reactions that were searched again, with 2.5 times the effort and other random starts, 0 of 263 species and 2 of 32 saddles came out over 4 kJ/mol lower. The largest fall in a barrier was 41 kJ/mol (13%). The reaction enthalpies moved by a mean of 0.1 kJ/mol (0.04%). That leaves out 1 whose repeat hadn't ended.", "products_less_reactants": {"enthalpy_at_298_K_kJ_per_mol": {"ωB97M-V": 11.6, "PBE0-D3(BJ)": 17.3, "r²SCAN-D4": 14.1, "ωB97M(2)": 18.1, "CCSD(T)": 16.5}, "agreement": "The 5 values agree on its sign. They span 7 kJ/mol, or 56% of ωB97M-V's.", "its_parts_kJ_per_mol": {"ωB97M-V electronic energy": 19.5, "spin–orbit shift": 0.1, "PBE0-D3(BJ) zero-point energy": -7.2, "heating to 298 K": -0.7}, "PBE0-D3(BJ)_entropy_at_298_K_J_per_mol_K": 6, "ωB97M-V_Gibbs_energy_at_1_bar_kJ_per_mol": {"298 K": 10, "500 K": 8, "700 K": 6}, "D3(BJ)_dispersion's_part_of_PBE0's_value_kJ_per_mol": 1.8}, "barrier": {"path": "One step, in the reactant's spin, in which one molecule of the co-reactant binds to the centre, and passes a hydrogen to the leaving ligand's donor atom. No other mechanism was searched, and one may be faster. Any complex of the two reactants isn't calculated here. Where a Lewis acid meets a base such as NH3 or H2O, the barrier from their complex can be higher by 100 kJ/mol or more.", "search": "It's the lowest found in 16 tries with the learned potential OrbMol-v2, refined in PBE0-D3(BJ). It was followed downhill to both sides in PBE0-D3(BJ) too.", "check_against_measurements": "This kind of step is unchecked, as the check had no such case. A check on 9 measured activation energies (of β-hydride elimination from alkyls of B, Al and Ga, and of the decay of SiH4, Si2H6 and GeH4) missed its marks, as only 5 gave a saddle in PBE0. With ωB97M-V added for such saddles, 9 of the same cases give one, and ωB97M-V is off by a mean of 10 kJ/mol (6.3%), and most on Si2H6, whose saddle lies under its products. Its changes between like molecules are 83% off, and too few are clear for a verdict.", "from_the_separate_reactants_to_the_saddle_without_tunnelling": {"enthalpy_at_298_K_kJ_per_mol": {"ωB97M-V": 40.4, "PBE0-D3(BJ)": 37.1, "r²SCAN-D4": 30.6, "ωB97M(2)": 41.3, "CCSD(T)": 43.4}, "agreement": "The 5 values agree on its sign. They span 13 kJ/mol, or 32% of ωB97M-V's.", "its_parts_kJ_per_mol": {"ωB97M-V electronic energy": 50.7, "spin–orbit shift": 0.6, "PBE0-D3(BJ) zero-point energy": -6.2, "heating to 298 K": -4.8}, "PBE0-D3(BJ)_entropy_at_298_K_J_per_mol_K": -142, "ωB97M-V_Gibbs_energy_at_1_bar_kJ_per_mol": {"298 K": 83, "500 K": 112, "700 K": 141}, "D3(BJ)_dispersion's_part_of_PBE0's_value_kJ_per_mol": -7.4}, "saddle_in_PBE0-D3(BJ)": {"imaginary_wavenumber_cm⁻¹": 708, "breaking": [{"bond": "O–H", "length_Å": 1.286, "order": 0.33}, {"bond": "W–Cl", "length_Å": 2.752, "order": 0.25}], "forming": [{"bond": "Cl–H", "length_Å": 1.469, "order": 0.56}, {"bond": "W–O", "length_Å": 1.995, "order": 0.6}], "moving_hydrogen's_intrinsic_charge_e": 0.3, "centre's_intrinsic_charge_e": 1.77, "atoms_Å": "W 0.000 0.000 0.000; O -1.079 0.733 -1.064; O -0.065 0.946 1.399; Cl 2.109 0.358 -0.732; Cl 0.156 -2.348 -1.427; O -0.828 -1.606 0.845; H -0.606 -2.360 -0.172; H -1.508 -1.581 1.522"}}, "rates": {"method": "Transition-state theory for this one path, with no tunnelling or recrossing, for a free precursor molecule in 100 Pa of the co-reactant. It's capped where the step or its reverse would outrun the collisions of hard spheres 5 Å across. Where the two bind by over about 90 kJ/mol, most of the precursor can be held as their complex, and reacts more slowly than this. It's the forward rate alone, in the high-pressure limit, so a small molecule at a reactor's pressure can be far slower, and a surface far faster. The rates aren't checked against measurements, and an error of 10 kJ/mol changes one 8-fold at 300 °C. The methods share their entropies, whose error can be tenfold too, and isn't in the spread.", "200 °C": {"log10_of_the_rate_per_s": {"ωB97M-V": -1.9, "PBE0-D3(BJ)": -1.6, "r²SCAN-D4": -0.9, "ωB97M(2)": -2.0, "CCSD(T)": -2.3}, "spread_across_methods_in_powers_of_ten": 1.4, "in_ωB97M-V": {"set_by": "the saddle", "ΔH_kJ_per_mol": 41, "log10_of_the_prefactor_of_exp(−ΔH/RT)_per_s": 2.6}}, "300 °C": {"log10_of_the_rate_per_s": {"ωB97M-V": -1.1, "PBE0-D3(BJ)": -0.8, "r²SCAN-D4": -0.2, "ωB97M(2)": -1.2, "CCSD(T)": -1.4}, "spread_across_methods_in_powers_of_ten": 1.2, "in_ωB97M-V": {"set_by": "the saddle", "ΔH_kJ_per_mol": 42, "log10_of_the_prefactor_of_exp(−ΔH/RT)_per_s": 2.7}}, "400 °C": {"log10_of_the_rate_per_s": {"ωB97M-V": -0.5, "PBE0-D3(BJ)": -0.2, "r²SCAN-D4": 0.3, "ωB97M(2)": -0.6, "CCSD(T)": -0.7}, "spread_across_methods_in_powers_of_ten": 1.0, "in_ωB97M-V": {"set_by": "the saddle", "ΔH_kJ_per_mol": 43, "log10_of_the_prefactor_of_exp(−ΔH/RT)_per_s": 2.8}}}, "species": [{"species": "WO2Cl2", "name": "dichlorodioxotungsten", "formula": "Cl2O2W", "spin": "singlet", "starts_relaxed": {"by the learned potential": 16, "by DFT, until clearly higher": 3}, "in_PBE0-D3(BJ)": {"bonds_to_the_centre": [{"ligand": "O", "count": 2, "distances_Å": {"W–O": 1.687}, "bond_order": 1.84, "relaxed_force_constant_N_per_m": 936, "ligand's_intrinsic_charge_e": -0.53}, {"ligand": "Cl", "count": 2, "distances_Å": {"W–Cl": 2.245}, "bond_order": 0.9, "relaxed_force_constant_N_per_m": 306, "ligand's_intrinsic_charge_e": -0.31}], "angles_degrees": {"Cl–W–Cl": [113], "Cl–W–O": [109], "O–W–O": [107]}, "centre's_charge_e": {"intrinsic": 1.67, "Bader": 2.7}, "dipole_moment_D": 1.99, "highest_filled_level_eV": -9.7, "orbital_gap_eV": 6.4, "zero_point_energy_kJ_per_mol": 24.3, "entropy_at_298_K_J_per_mol_K": 344, "strongest_harmonic_infrared_bands_[cm⁻¹,km/mol]": [[168, 3], [236, 7], [433, 118], [1026, 164], [1073, 91]], "atoms_Å": "W 0.000 0.000 0.000; O -0.208 1.270 -1.090; O -0.888 0.390 1.380; Cl 2.172 -0.157 0.544; Cl -0.824 -1.885 -0.900"}}, {"species": "H2O", "name": "water", "formula": "H2O", "smiles": "O", "spin": "singlet"}, {"species": "WO2Cl(OH)", "name": "chloro(hydroxo)dioxotungsten", "formula": "HClO3W", "spin": "singlet", "starts_relaxed": {"by the learned potential": 24, "by DFT, until clearly higher": 3}, "in_PBE0-D3(BJ)": {"bonds_to_the_centre": [{"ligand": "O", "count": 2, "distances_Å": {"W–O": 1.692}, "bond_order": 1.82, "relaxed_force_constant_N_per_m": 923, "ligand's_intrinsic_charge_e": -0.57}, {"ligand": "Cl", "count": 1, "distances_Å": {"W–Cl": 2.257}, "bond_order": 0.87, "relaxed_force_constant_N_per_m": 296, "ligand's_intrinsic_charge_e": -0.34}, {"ligand": "OH", "count": 1, "distances_Å": {"W–O": 1.865}, "bond_order": 0.92, "relaxed_force_constant_N_per_m": 455, "ligand's_intrinsic_charge_e": -0.33}], "angles_degrees": {"Cl–W–O": [109, 110, 112], "O–W–O": [108, 110]}, "centre's_charge_e": {"intrinsic": 1.82, "Bader": 2.83}, "dipole_moment_D": 3.15, "highest_filled_level_eV": -9.35, "orbital_gap_eV": 6.94, "zero_point_energy_kJ_per_mol": 55.8, "entropy_at_298_K_J_per_mol_K": 352, "strongest_harmonic_infrared_bands_[cm⁻¹,km/mol]": [[428, 78], [639, 187], [1021, 197], [1067, 84], [3906, 250]], "atoms_Å": "W 0.000 0.000 0.000; O 0.367 -1.149 -1.186; O 0.048 1.529 -0.724; Cl -2.075 -0.392 0.798; O 1.283 -0.052 1.353; H 1.926 -0.753 1.475"}}, {"species": "HCl", "name": "hydrogen chloride", "formula": "HCl", "smiles": "Cl", "spin": "singlet"}], "run_times": ["search over shapes, conformers and spins, with the learned potential OrbMol-v2, 4 runs (2 to 6 atoms): 9 to 27 s each on 4 vCPUs (AMD EPYC).", "PBE0-D3(BJ) relaxations and vibrations, in the DFT code, 4 runs (2 to 6 atoms): 4 to 349 s each on 4 vCPUs (AMD EPYC).", "single points in four functionals, with PBE0's charges and bond orders, in the DFT code, 5 runs (2 to 8 atoms): 8 to 133 s each on 4 vCPUs (AMD EPYC).", "PBE0 single points without and with spin–orbit coupling, in the DFT code, 5 runs (2 to 8 atoms): 3 to 13 s each on 4 vCPUs (AMD EPYC).", "CCSD(T) in a triple-zeta basis, and MP2 in a quadruple-zeta one, in the DFT code, 3 runs (5 to 8 atoms): 21 to 81 s each on 16 vCPUs (AMD EPYC).", "CCSD(T) in a triple-zeta basis, and MP2 in a quadruple-zeta one, in the DFT code, 2 runs (2 to 3 atoms): 3 s each on 4 vCPUs (AMD EPYC).", "search for the saddle point, with the learned potential OrbMol-v2 (8 atoms): 95 s on 4 vCPUs (AMD EPYC).", "PBE0-D3(BJ) saddle search and vibrations, in the DFT code (8 atoms): 662 s on 4 vCPUs (AMD EPYC)."]}